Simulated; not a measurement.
{"formula": "Sr3Ru2O7", "space_group": "I4/mmm", "property": "surface energy and work function", "of": {"face": "(1 0 3)", "terminations": ["O, with Sr at 0.30 Å and RuO at 1.01 Å beneath it as cut", "O, with RuO at 1.01 Å beneath it as cut"]}, "method": {"name": "r²SCAN on a slab", "program": "dft", "known_error": "In our r²SCAN tests on four faces of Fe and Ni, work functions were 0.25 to 1.0 eV too low, and Fe's mean surface energy matched measurement; other magnets' are untested."}, "notes": ["The slab was started in the crystal's magnetic order, and no other was tried at the face.", "The surface stress is rough: in our test on one face of a metal, it went from 0.8 to 1.9 N/m with the mesh and the thickness.", "The moments are sizes, for each element's outermost atoms, however deep those lie. Each is within a sphere whose radius is about 0.4 of its atom's shortest bond, so a change in that bond at the face changes the value by that alone.", "The cut isn't flat, but goes round some atoms.", "The cut breaks 30.3 Sr–O (2.44 to 2.80 Å) and 4.3 Ru–O (1.97 Å) bonds per nm², for the two new faces together.", "The slab's two sides differ, so its energy and stress are their means, and any pair of numbers is in the order of the terminations.", "The slab is bare and stoichiometric. A learned potential (PET-OMat) chose its cut and starting positions, from which r²SCAN relaxed it, with its middle held. A reconstruction may have been missed, and no other thickness was tried.", "The remaining notes are on the crystal's structure and ground state.", "A real form can lie above another if it is made at high pressure or temperature. DFT can also misrank two forms, as r²SCAN puts rutile above anatase, and hcp Co above bcc.", "Without a U, r²SCAN can turn an insulating oxide or halide with moments into a metal.", "r²SCAN can give a metal moments that are too large, or that the real one lacks, and can choose the wrong order."], "caution": "Some of these results are doubtful; see the notes after them.", "values": {"mean_surface_energy_J_per_m2": 1.43, "work_function_eV": [2.9, 4.97], "mean_tensile_surface_stress_averaged_over_directions_N_per_m": 0.1, "outer_atoms_move_out_from_slab_middle_A": [{"O": -0.28}, {"O": -0.29}], "moment_within_spheres_of_topmost_atoms_μB": [{"Ru": 1.57}, {"Ru": 1.65}], "their_moment_within_spheres_in_the_crystal_μB": [{"Ru": 1.14}, {"Ru": 1.14}]}, "structure": {"cell": {"a": 3.942, "c": 20.277}, "sites": [["Sr", "2a", 0, 0, 0], ["Sr", "4e", 0, 0, 0.1837], ["Ru", "4e", 0, 0, 0.4024], ["O", "2b", 0, 0, 0.5], ["O", "4e", 0, 0, 0.3043], ["O", "8g", 0, 0.5, 0.0964]], "relaxed_in": "r²SCAN", "starting_structure": "a calculated one from the Materials Project", "slab": {"atoms": 48, "thickness_A": 13.6, "surface_cell": {"a": 3.94, "b": 11.9, "gamma": 99.5}}}, "ground_state": {"method": "r²SCAN", "program": "dft", "energy_above_hull_meV_per_atom": 6, "magnetic_order": "ferromagnetic", "kind_of_order_is_decided_in_this_method": false}, "notes_on_the_results": {"notes": ["The final run leaves forces of up to 1.28 eV/Å, so the slab isn't fully relaxed.", "The final run lies 0.04 J/m² below the end of the relaxation, so it may be in another state of its spins or orbitals, in which the atoms weren't relaxed.", "Another cut of this face gives 1.37 J/m².", "The remaining notes are on the crystal's structure and ground state.", "The crystal lies 6 meV per atom above another structure of this formula, one from the Materials Project in space group Ccce.", "The magnetic order is undecided, since the lowest states are too close to rank with confidence.", "The ground state leaves out spin–orbit coupling, which is strong on Ru, and can change or remove the moments, and with them the order and any gap."]}, "run_times": {"this_property": ["The learned potential PET-OMat, first guess at the structure, which DFT may not use (12 atoms): 6 s on 4 vCPUs (AMD EPYC).", "The learned potential PET-OMat, screening and relaxations of candidate slabs, 4 runs: from 92 s (at most 96 atoms, 1 face) to 5.1 min (at most 96 atoms, 13 faces) on 16 vCPUs, summing to 11 min.", "r²SCAN relaxation in a fixed cell, 4 runs (spin-polarised, cell with vacuum): from 77 s (24 atoms, 100 k-points, 5 steps) to 1.8 h (96 atoms, 20 k-points, 8 steps) on 16 vCPUs (AMD EPYC), summing to 3.2 h.", "r²SCAN relaxation in a fixed cell (36 atoms, 40 k-points, spin-polarised, cell with vacuum, 8 steps): 37 min on 32 vCPUs (AMD EPYC).", "r²SCAN single point, 8 runs (spin-polarised): from 48 s (12 atoms, 1,372 k-points) to 14 min (48 atoms, 70 k-points, cell with vacuum) on 16 vCPUs (AMD EPYC), summing to 34 min.", "r²SCAN single point, 2 runs (42 k-points, spin-polarised, cell with vacuum): 7.1 min (72 atoms) and 11 min (96 atoms) on 32 vCPUs (AMD EPYC).", "r²SCAN relaxation in a fixed cell, with its SCF unconverged (36 atoms, 40 k-points, spin-polarised, cell with vacuum, 1 step): 23 min on 16 vCPUs (AMD EPYC).", "Together these used 98 vCPU-hours.", "These runs were for 5 cuts of its faces together."]}}